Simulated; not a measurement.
{"formula": "Sc3ZnC", "space_group": "Pm-3m", "property": "a calculation that gave no result", "of": {"calculation": "magnetocrystalline anisotropy", "settings": {"functional": "r2SCAN", "self-consistent": false}}, "method": {"name": "magnetocrystalline anisotropy, for the crystal as relaxed in r²SCAN", "program": "dft"}, "caution": "The crystal's structure or ground state is in some doubt; see the notes after the results.", "structure": {"cell": {"a": 4.493}, "sites": [["Sc", "3c", 0, 0.5, 0.5], ["Zn", "1a", 0, 0, 0], ["C", "1b", 0.5, 0.5, 0.5]], "relaxed_in": "r²SCAN", "starting_structure": "a calculated one from the Open Quantum Materials Database"}, "ground_state": {"method": "r²SCAN", "program": "dft", "energy_above_hull_meV_per_atom": 9, "magnetic_order": "ferromagnetic"}, "notes_on_the_results": {"notes": ["No orbital moments are given, since the spins' response to spin–orbit coupling could not be solved. By its cubic symmetry the crystal has no anisotropy of second order.", "The remaining notes are on the crystal's structure and ground state.", "The crystal lies 9 meV per atom above another structure of this formula, one from OQMD in space group Imma.", "DFT often gives a metal weak moments that the real one lacks, so this one's may not be real."]}, "run_times": {"this_calculation": ["r²SCAN single point with force-theorem magnetic anisotropy, stopped by an error (5 atoms, 500 k-points, spin-polarised): 8 s on 16 vCPUs (AMD EPYC)."]}}